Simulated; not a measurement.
{"formula": "K10O3Br4", "space_group": "I4/mmm", "property": "Bader charges", "method": {"name": "r²SCAN+rVV10, with Bader's analysis of the density", "program": "our DFT code", "known_error": "In our tests on over 100 crystals, our DFT code's and VASP's mean charges of an element differed by 0.01 e in the median, and by about 0.3 e at most, in perchlorates, where our DFT code's match a calculation with all the electrons."}, "notes": ["A Bader charge is not an oxidation state: in a salt it's usually smaller, and in an alloy it also counts how the atoms share the space.", "Our own script averages the atoms' charges, and gives any maximum of the density on a bond between two like atoms of a non-metal or metalloid to those atoms.", "The remaining notes are on the crystal's structure and ground state.", "The gap in r²SCAN+rVV10 is typically 20 to 30% too narrow, by our tests."], "structure": {"cell": {"a": 5.132, "c": 36.849}, "sites": [["K", "4c", 0, 0.5, 0], ["K", "4e", 0, 0, 0.07], ["K", "4e", 0, 0, 0.2087], ["K", "8g", 0, 0.5, 0.1387], ["O", "2a", 0, 0, 0], ["O", "4e", 0, 0, 0.1405], ["Br", "4e", 0, 0, 0.2982], ["Br", "4e", 0, 0, 0.4311]], "relaxed_in": "r²SCAN+rVV10", "starting_structure": "a calculated one from the Alexandria database"}, "values": {"mean_charges_e": {"K": 0.8, "O": -1.52, "Br": -0.85}, "mean_basin_volumes_Å3": {"K": 22.2, "O": 20.3, "Br": 49.0}}, "ground_state": {"method": "r²SCAN+rVV10", "program": "our DFT code", "energy_above_hull_meV_per_atom": 1, "magnetic_order": "none"}, "run_times": {"this_property": ["Our DFT code, r²SCAN+rVV10 single point with Bader charges (17 atoms, 81 k-points): 55 s on 4 vCPUs (Intel Xeon)."]}}